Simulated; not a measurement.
{"fragment": "HCl", "formula": "HCl", "covered_by": "H*, 28 in the cell, or 19.2 a nm²", "face": "θ-CuAl₂(001)", "about": "Part of a network of reactions for the thermal atomic layer deposition of CuAl2 on itself. The slab was cut from the crystal at rev-vdW-DF2's lattice (a = 6.044, c = 4.870 Å), and is 7.1 Å thick, with its lowest 55% of atoms held and Al outermost. In rev-vdW-DF2 it had the lowest surface energy of 29 endings of 9 low-index faces that aren't polar, each in its smallest cell, at chemical potentials midway between those of the film's equilibria with its two neighbouring solids. In rev-vdW-DF2's tests of this slab with Cl, CO and an adatom, a finer k-mesh than the energies' moved an energy of adsorption by up to 0.07 eV (5.8%), a wider cell (where the site was the same) by 0.02 eV (1.8%), and more held layers by 0.10 eV (8.0%), where the percentages are of those energies' mean size. The film is taken to be this form of the crystal, though it may grow in another, or be amorphous.", "method": "Plane-wave PAW DFT in our DFT code. rev-vdW-DF2 made the structures and vibrations, from starts that learned potentials proposed, and r²SCAN+rVV10, optB88-vdW and RPBE are single points on those structures. optB88-vdW is close kin to rev-vdW-DF2, so their agreement shows little. RPBE has no dispersion, so it binds large fragments too weakly, to the slab and to each other. A star marks what is adsorbed. Energies are electronic, with no zero-point energy unless they say so. PET-MAD ran with D3 dispersion. The slab is Al64Cu24, with its lowest 48 atoms held, in a cell of 1.46 nm² by 25 Å, with a dipole correction. Its k-mesh is 3×3 for structures and 3×3 for energies, which are extrapolated from a Gaussian smearing of 0.2 eV. Each energy had a search for lower electronic states. rev-vdW-DF2's also tested for a magnet, and the other methods have spin only where it found one. In a bond or a structure the slab's atoms are marked (s) and the layer's (l), and z is from the slab's highest atom under the layer alone. Atoms count as bonded within 1.22 times the sum of their covalent radii plus 0.1 Å, and hollows of different stacking aren't told apart. Wavenumbers are with the slab held still, so by the reduced mass the stretch of a bond to one of its atoms is too low, by up to about half where that atom is much the lighter. The layer is held still too, so the stretch of a heavy atom's bond to one of its light atoms can be several times too low. The layer's copies are spectators, and whatever the equation names is added to them. Every structure has that same count, which stay whole on the slab but are arranged anew, and its energy is taken against the layer alone, as its own search arranged it, which needn't be the lowest way. What is added can squeeze the spectators into the rest of a small cell, which can cost more than on a wide face at this coverage. Only a metal atom that is added, bare or in a complex, may bond to spectators, and not if one of its ligands is their like. Any other bond to one counts as another species, and so as another step. Whether such a layer would form, or last at a process's temperature, isn't tested here.", "the_layer_alone_in_rev-vdW-DF2": {"copies_by_their_bonds": {"H to 1 Al": 16, "H to 2 Al": 12}, "copies_under_a_slab_atom": 4}, "known_errors": ["Against 9 binding energies of H, O and small molecules on Ru, Rh and Ir, derived from measurements, the mean absolute error was 0.33 eV (29% of the mean size) in rev-vdW-DF2, 0.49 (43%) in r²SCAN+rVV10, 0.33 (29%) in optB88-vdW and 0.29 (25%) in RPBE. In rev-vdW-DF2, all of them were too strong. RPBE's error is mostly that of NH₃ and two alkanes, which it binds too weakly or not at all. In rev-vdW-DF2, 7 differences between them of over 0.2 eV (0.61 on average) were 25% off, and 100% had the right sign. So rev-vdW-DF2 missed our pass mark (0.2 eV and 25%, with differences under 50% off and 85% right in sign). Trends between faces are barely tested. No measured case had a halogen, a precursor or a large ligand, or was on Mo or a compound.", "That check is of clean faces. Among spectators only two values were checked, water's binding among O on Ru and CO's barrier to burning among O on Rh (with 0.44 of a layer, against the measured 0.5), and the mean absolute error was 0.18 eV (20% of the mean size) in rev-vdW-DF2, 0.33 (37%) in r²SCAN+rVV10, 0.18 (21%) in optB88-vdW and 0.27 (30%) in RPBE. These are too few for a pass.", "A lower arrangement may exist. A fragment that is no step's reactant has seldom had such a start.", "Of 161 random states and tops on covered faces, a search twice as long from another seed found one lower by over 0.1 eV for 29 (18%), by 1.12 eV at most, and only a higher one for 25. It found one for 1 of the 2 that had none.", "In 14 random cases with no spin in the narrower cells, VASP's r²SCAN+rVV10 gave the saddles' heights over their two ends within 0.008 eV of this program's on average (1.0% of their mean size), and 0.04 eV at worst."], "search": "The learned potential PET-MAD relaxed 120 starts, and then 160 changes to the lowest. Some were set aside, as it bonded to a spectator (59 starts); it broke up (16 starts); a spectator rose out of contact with the slab (11 starts); one of the slab's atoms left its site (2 starts); two spectators came within bonding distance (1 start). Another learned potential relaxed the lowest again. DFT relaxed 5 of the proposed structures.", "reaction": "HCl(g) → HCl*", "its_energy_eV": {"covered": {"rev-vdW-DF2": -0.16, "r²SCAN+rVV10": -0.15, "optB88-vdW": -0.2, "RPBE": 0.02, "range": "0.22 eV, 166% of their mean size (0.05 eV without RPBE)", "signs": "too near zero to tell"}, "clean": {"rev-vdW-DF2": -0.23, "r²SCAN+rVV10": -0.23, "optB88-vdW": -0.26, "RPBE": -0.06}}, "rise_from_the_clean_face_eV": {"rev-vdW-DF2": 0.07, "r²SCAN+rVV10": 0.08, "optB88-vdW": 0.06, "RPBE": 0.08, "range": "0.02 eV, of values near zero (0.02 eV without RPBE)", "signs": "agree"}, "in_rev-vdW-DF2": {"bonded": "it lies clear of the slab", "bonded_on_the_clean_face": "no bond to the slab", "bonds_to_the_slab_Å": "none, and the nearest contact is 3.21 Å", "own_bonds_Å": {"Cl1–H2": 1.3}, "bader_charge_e": -0.03, "bader_charges_e": {"Cl1": -0.3, "H2": 0.28}, "work_function_eV": {"the_layer_alone": 5.97, "with_it": 6.22}, "wavenumbers_cm-1": "21 23 55 264 274 2681", "to_the_nearest_spectators_Å": ["H2–H(l) 1.80", "Cl1–H(l) 3.34", "Cl1–H(l) 3.34"], "structure_Å": "Cl1 0.00 0.00 4.00; H2 0.58 -0.54 2.97; H(l) 1.27 -1.27 1.48; H(l) -1.79 -1.15 1.43; H(l) 1.36 1.69 1.45"}, "doubts": ["Some of these results are doubtful; see the notes after them."], "notes_on_the_results": {"doubts": ["In rev-vdW-DF2 2 of 5 starts of HCl* on the clean face didn't stay as they were. The lowest of those became Cl* + H*, 1.48 eV below the given state, which may be short-lived."]}, "run_times": ["a search for a fragment's layers with the learned potential PET-MAD (123 atoms): 1,637 s on 16 vCPUs (AMD EPYC).", "anneals by molecular dynamics, and relaxations with a learned potential, and not DFT (116 atoms): 111 s on one shared H100.", "relaxations with a learned potential, and not DFT, 2 runs (116 to 118 atoms): 1 to 3 s each on one shared H100.", "rev-vdW-DF2 relaxation of a slab in our DFT code, 10 runs (116 to 118 atoms): 55 to 616 s each on 16 vCPUs (AMD EPYC, Intel Xeon).", "rev-vdW-DF2 single point on a slab in our DFT code, with a search for lower electronic states, 4 runs (116 to 118 atoms): 70 to 624 s each on 16 vCPUs (AMD EPYC, Intel Xeon).", "a search for a fragment's poses with the learned potential PET-MAD (90 atoms): 211 s on 16 vCPUs (AMD EPYC).", "a search for a fragment's poses among spectators with the learned potential PET-MAD (118 atoms): 1,089 s on 16 vCPUs (Intel Xeon).", "r²SCAN+rVV10 single point on a slab in our DFT code, with a search for lower electronic states, 2 runs (116 to 118 atoms): 420 to 988 s each on 16 vCPUs (Intel Xeon).", "optB88-vdW single point on a slab in our DFT code, with a search for lower electronic states, 2 runs (116 to 118 atoms): 48 to 141 s each on 16 vCPUs (AMD EPYC, Intel Xeon).", "RPBE single point on a slab in our DFT code, with a search for lower electronic states, 2 runs (116 to 118 atoms): 79 to 81 s each on 16 vCPUs (Intel Xeon).", "rev-vdW-DF2 force constants of an adsorbate by finite differences in our DFT code (118 atoms): 219 s on 16 vCPUs (AMD EPYC)."]}